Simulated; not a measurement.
{"formula": "MnRh2Pt", "space_group": "I-4m2", "property": "relaxed structure and formation energy", "method": {"name": "r²SCAN", "program": "dft", "known_error": "On magnetic metals in our tests, it missed measured formation enthalpies by 0.08 eV per atom and volumes by 2% on average. Its competing phases and elements may have used any of our builds. Put on one zero, their energies agreed within 0.13 meV per atom in nine of ten, but about one magnetic run in fifty ended in another state."}, "notes": ["A learned potential took the relaxation's first steps, and DFT finished it. No distortion of lower symmetry was looked for, except any that an order of spins or orbitals brings, so the crystal may be unstable against one.", "The values with spin–orbit coupling rest on a further run, with no atom moved and the spins started along c. All the others leave it out.", "The hull is built from a list of measured and predicted phases of these elements, in the same method. Most of those were relaxed by a learned potential and then loosely by DFT, which in a few left the potential's cell as it was.", "In our tests the cohesive energies of 22 transition metals missed by 0.4 eV per atom on average, and a compound carries its elements' errors in proportion.", "The states at the Fermi level are averaged over about 0.1 eV.", "A label such as Rh1 counts that element's sites, in the structure's order.", "The formation energy is relative to antiferromagnetic δ-Mn (lower in r²SCAN than its usual form), fcc Rh and fcc Pt.", "Our list of phases has no other structure of this formula, so none was compared.", "r²SCAN can give a metal moments that are too large, or that the real one lacks, and can choose the wrong order."], "values": {"formation_energy_eV_per_atom": -0.33, "energy_above_hull_meV_per_atom": 50, "cohesive_energy_eV_per_atom": 5.28, "band_gap_eV": 0.0, "states_at_fermi_level_per_eV_per_atom": 0.78, "unenhanced_sommerfeld_coefficient_mJ_per_K2_per_mol_of_atoms": 1.84, "density_g_per_cm3": 13.34, "volume_Å3_per_atom": 14.18, "magnetic_order": "antiferromagnetic", "kind_of_order_is_decided_in_this_method": true, "net_moment_μB_per_formula_unit": 0.0, "formation_energy_with_spin_orbit_eV_per_atom": -0.327, "band_gap_with_spin_orbit_eV": 0.0, "states_at_fermi_level_with_spin_orbit_per_eV_per_atom": 0.8, "dimensions_of_bonding": 3, "is_polar": false, "nearest_neighbours_Å": {"Mn–Rh": 2.71, "Rh–Pt": 2.71}, "neighbours": {"Mn": "8 Rh (4 at 2.71 and 4 at 2.72 Å) and 4 Pt at 2.72 Å [cuboctahedron]", "Rh1": "4 Mn at 2.71 Å, 4 Rh at 2.72 Å and 4 Pt at 2.72 Å [cuboctahedron]", "Rh2": "4 Pt at 2.71 Å, 4 Mn at 2.72 Å and 4 Rh at 2.72 Å [cuboctahedron]", "Pt": "8 Rh (4 at 2.71 and 4 at 2.72 Å) and 4 Mn at 2.72 Å [cuboctahedron]"}, "shortest_distances_of_other_pairs_Å": {"Mn–Mn": 3.84, "Pt–Pt": 3.84}, "lowest_mixture_of_other_formulas": [{"formula": "MnPt", "space_group": "P4/mmm", "share_of_atoms": 0.5, "formation_energy_eV_per_atom": -0.76, "structure_is_from": "the Materials Project"}, {"formula": "Rh", "share_of_atoms": 0.5}], "energy_above_that_mixture_meV_per_atom": 50}, "structure": {"cell": {"a": 3.838, "c": 7.706}, "sites": [["Mn", "2a", 0, 0, 0], ["Rh", "2b", 0, 0, 0.5], ["Rh", "2c", 0, 0.5, 0.25], ["Pt", "2d", 0, 0.5, 0.75]], "relaxed_in": "r²SCAN", "before_relaxation": {"source": "a calculated one from the Alexandria database", "space_group": "I-4m2", "cell": {"a": 3.857, "c": 7.707}, "sites": [["Mn", "2a", 0, 0, 0], ["Rh", "2b", 0, 0, 0.5], ["Rh", "2c", 0, 0.5, 0.25], ["Pt", "2d", 0, 0.5, 0.75]]}}, "run_times": {"relaxation_and_ground_state": ["The learned potential PET-OMat, first guess at the structure, which DFT may not use (4 atoms): 10 s on 4 vCPUs (Intel Xeon).", "r²SCAN single point, 7 runs (spin-polarised): from 8 s (4 atoms, 147 k-points) to 69 s (8 atoms, 810 k-points) on 4 vCPUs (Intel Xeon), summing to 3.4 min.", "r²SCAN single point (16 atoms, 256 k-points, spin-polarised, light settings): 33 s on 16 vCPUs (Intel Xeon).", "r²SCAN relaxation (4 atoms, 800 k-points, spin-polarised, 5 steps): 26 s on 4 vCPUs (Intel Xeon).", "r²SCAN relaxation, 3 runs (spin-polarised): from 16 s (8 atoms, 384 k-points, 5 steps) to 30 s (8 atoms, 810 k-points, 4 steps) on 16 vCPUs, summing to 67 s.", "r²SCAN single point with band energies (8 atoms, 810 k-points, bands at 175 k-points, spin-polarised): 37 s on 16 vCPUs (Intel Xeon).", "r²SCAN single point with density of states (8 atoms, 216 k-points, 1,728-point k-mesh for the density of states, spin-polarised): 34 s on 16 vCPUs (Intel Xeon).", "r²SCAN+SOC single point with density of states (8 atoms, 216 k-points, 1,728-point k-mesh for the density of states): 33 s on 16 vCPUs (Intel Xeon).", "Together these used 70 vCPU-minutes."]}}